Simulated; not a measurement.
{"fragment": "cyclo[C(CH2CH3)CH2CH2CH2CH2]", "formula": "C7H13", "face": "Ru(10-11)", "about": "Part of a network of reactions for the thermal atomic layer deposition of Ru on itself. The slab was cut from the crystal at rev-vdW-DF2's lattice (a = 2.711, c = 4.276 Å), and is 6.5 Å thick, with its lowest 50% of atoms held. In rev-vdW-DF2 its surface energy is 10% above that of the lowest face that was tried, (0001). In rev-vdW-DF2's tests of this slab with Cl, CO and an adatom, a finer k-mesh than the energies' moved an energy of adsorption by up to 0.02 eV (1.0%), a wider cell (where the site was the same) by 0.008 eV (0.4%), and more held layers by 0.09 eV (4.8%), where the percentages are of those energies' mean size.", "method": "Plane-wave PAW DFT. rev-vdW-DF2 made the structures and vibrations, from starts that learned potentials proposed, and r²SCAN+rVV10, optB88-vdW and RPBE are single points on those structures. optB88-vdW is close kin to rev-vdW-DF2, so their agreement shows little, and RPBE has no dispersion, so it binds large fragments too weakly. A star marks what is adsorbed. Each fragment is alone in its cell on a clean face, where a film that grows is crowded and rough. Energies are electronic, with no zero-point energy unless they say so. The slab is Ru56, with its lowest 28 atoms held, in a cell of 0.93 nm² by 25 Å, with a dipole correction. Its k-mesh is 2×2 shifted for structures and 3×3 for energies, which are extrapolated from a Gaussian smearing of 0.2 eV. Each energy had a search for lower electronic states. rev-vdW-DF2's also tested for a magnet, and the other methods have spin only where it found one. Free molecules and solids were relaxed in rev-vdW-DF2 too, in cells and meshes of their own, and each method has one cutoff for them and the slab. Atoms count as bonded within 1.22 times the sum of their covalent radii plus 0.1 Å, and hollows of different stacking aren't told apart. Wavenumbers are with the slab held still, so by the reduced mass the stretch of a bond to one of its atoms is too low, by up to about half where that atom is much the lighter.", "search": "The learned potential PET-MAD relaxed 112 starts, which were made by docking it at random sites. It then tried 96 changes to the lowest. Another learned potential relaxed 144 more starts. DFT relaxed 5 of the proposed structures.", "known_errors": ["Against 9 binding energies of H, O and small molecules on Ru, Rh and Ir, derived from measurements, the mean absolute error was 0.33 eV (29% of the mean size) in rev-vdW-DF2, 0.49 (43%) in r²SCAN+rVV10, 0.33 (29%) in optB88-vdW and 0.29 (25%) in RPBE. In rev-vdW-DF2, all of them were too strong. RPBE's error is mostly that of NH₃ and two alkanes, which it binds too weakly or not at all. In rev-vdW-DF2, 7 differences between them of over 0.2 eV (0.61 on average) were 25% off, and 100% had the right sign. So rev-vdW-DF2 missed our pass mark (0.2 eV and 25%, with differences under 50% off and 85% right in sign). Trends between faces are barely tested. No measured case had a halogen, a precursor or a large ligand, or was on Mo or a compound.", "A random 75 early fragments were searched again, about three times as hard and from another seed. In rev-vdW-DF2 that found a state over 0.1 eV lower (3% of a mean formation energy) in 6 of them, by at most 0.8 eV. The larger ones among them had had about 50 to 65 starts on PET-MAD, where later ones have 112."], "first_starts_that_became_something_else_on_PET-MAD": {"cyclo[C(CH2CH3)CH2CH2CH2CH]* + H*": 5}, "formation_energy_eV": {"reaction": "7 CH4(g) → cyclo[C(CH2CH3)CH2CH2CH2CH2]* + 7.5 H2(g)", "rev-vdW-DF2": 4.25, "r²SCAN+rVV10": 4.66, "optB88-vdW": 4.28, "RPBE": 6.83, "range": "2.58 eV, 52% of their mean size (0.41 eV without RPBE)", "signs": "agree"}, "in_rev-vdW-DF2": {"bonded": "C to 1 Ru (×2); H to 1 Ru", "bonds_to_the_slab_Å": {"C8–Ru(s)": [2.16], "C9–Ru(s)": [2.37], "H10–Ru(s)": [1.84]}, "own_bonds_Å": {"C1–C5": 1.53, "C5–C8": 1.52, "C8–C9": 1.49, "C9–H10": 1.25, "C9–C12": 1.53, "C12–C15": 1.53, "C8–C18": 1.54, "C15–C18": 1.53}, "bader_charge_e": -0.1, "bader_charges_e": {"C1": 0.03, "C5": 0.05, "C8": -0.11, "C9": -0.07, "C12": 0.05, "C15": 0.03, "C18": 0.03}, "work_function_eV": {"clean": 5.2, "with_it": 3.96}, "d_band_centre_of_the_bonded_atoms_when_clean_eV": -1.37, "largest_move_of_a_slab_atom_Å": 0.22, "wavenumbers_cm-1": "31 57 66 114 135 162 186 209 255 293 327 346 511 544 587 687 765 788 814 839 896 911 925 982 988 1013 1020 1076 1080 1106 1148 1172 1189 1212 1238 1262 1274 1286 1306 1343 1352 1392 1404 1423 1440 1445 1467 1529 2649 2678 2822 2863 2908 2923 2940 2980 2991 2996 3006 3014", "poses_and_their_eV_above_it_on_the_structures_mesh": [["C to 1 Ru (×2); H to 1 Ru", 0.0], ["C to 1 Ru (×2); H to 1 Ru", 0.03], ["H to 1 Ru (×2); C to 1 Ru (×2)", 0.06], ["C to 1 Ru; H to 1 Ru", 0.17], ["C to 1 Ru; H to 1 Ru", 0.22]], "structure_Å": "C1 0.00 0.00 4.19; H2 -0.31 1.04 4.38; H3 -0.66 -0.66 4.77; H4 1.03 -0.12 4.56; C5 -0.08 -0.30 2.68; H6 -1.12 -0.15 2.33; H7 0.52 0.49 2.16; C8 0.42 -1.67 2.28; C9 1.88 -1.93 2.44; H10 2.46 -2.18 1.36; H11 2.48 -1.07 2.76; C12 2.05 -3.23 3.24; H13 2.94 -3.81 2.96; H14 2.15 -2.94 4.31; C15 0.73 -3.98 3.03; H16 0.79 -4.60 2.09; H17 0.50 -4.70 3.82; C18 -0.32 -2.88 2.87; H19 -0.74 -2.61 3.86; H20 -1.19 -3.20 2.26; Ru(s) 1.04 -1.89 0.22"}, "run_times": ["a search for a fragment's poses with the learned potential PET-MAD (76 atoms): 465 s on 16 vCPUs (AMD EPYC).", "relaxations with a learned potential, and not DFT (76 atoms): 21 s on one shared H100.", "rev-vdW-DF2 relaxation of a slab, 6 runs (56 to 76 atoms): 27 to 629 s each on 16 vCPUs (AMD EPYC, Intel Xeon).", "rev-vdW-DF2 single point on a slab, with a search for lower electronic states, 3 runs (56 to 76 atoms): 19 to 386 s each on 16 vCPUs (AMD EPYC).", "r²SCAN+rVV10 single point on a slab, with a search for lower electronic states, 2 runs (56 to 76 atoms): 107 to 542 s each on 16 vCPUs (AMD EPYC, Intel Xeon).", "optB88-vdW single point on a slab, with a search for lower electronic states, 2 runs (56 to 76 atoms): 68 to 149 s each on 16 vCPUs (Intel Xeon).", "RPBE single point on a slab, with a search for lower electronic states, 2 runs (56 to 76 atoms): 29 to 36 s each on 16 vCPUs (AMD EPYC).", "rev-vdW-DF2 force constants of an adsorbate by finite differences in the DFT code, 4 runs (76 atoms): 485 to 1,116 s each on 16 vCPUs (AMD EPYC, Intel Xeon)."]}